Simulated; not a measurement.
{"formula": "MnVBr4", "space_group": "P2/m", "property": "refractive index and optical absorption", "method": {"name": "r²SCAN+U+rVV10 by independent particles, moved to HSE06's gap, without excitons, local fields, phonons or spin–orbit coupling", "program": "dft", "known_error": "We have no test on magnets, and in our tests on 54 other crystals with direct gaps over 1.2 eV, it missed the refractive index measured below the gap by 3% on average."}, "notes": ["In a magnet one shift for all transitions is crude, and those within an ion's own shell, which colour many such crystals, are missing. Its magnetic order, with its orbitals, has less symmetry than the given structure, and so adds to any difference between polarisations. Domains, or warmth, would average that part out. Local fields would lower the index and the absorption most for light polarised perpendicular to its layers. In our tests on four layered semiconductors, that index less the one within the layers was 0.2 to 0.6 too high, so a large birefringence may be half the real one, and a small one many times too small or of the wrong sign.", "The onsets share the error of HSE06's gap. In our tests on 44 magnetic insulators of 3d metals, HSE06 missed the measured gap, mostly an edge of absorption, by 0.7 eV on average, and was usually too wide.", "The remaining notes are on the crystal's structure and ground state.", "In our tests on five chlorides and bromides, the gap in r²SCAN with a U was up to 1.5 eV too narrow.", "r²SCAN+U+rVV10 can choose the wrong magnetic order, or give one to a crystal that really has none."], "caution": "The crystal's structure or ground state is in some doubt; see the notes after the results.", "values": {"refractive_index_at_long_wavelengths": 1.96, "electronic_permittivity": 3.84, "refractive_index_at_589_nm": 2.0, "refractive_index_at_589_nm_by_polarisation": {"along c": 1.96, "at 11° from b": 2.03, "at 11° from a": 2.03}, "birefringence_at_long_wavelengths": 0.059, "birefringence_at_589_nm": 0.068, "abbe_number": 30, "onset_of_direct_absorption_at_1_per_μm_eV": 4.08, "onset_above_band_gap_eV": 0.16, "onset_of_direct_absorption_at_10_per_μm_eV": 5.31, "direct_absorption_at_589_nm_per_μm": 0, "efficiency_of_an_ideal_solar_cell_0.5_μm_thick_by_direct_absorption_percent": 0.0}, "structure": {"cell": {"a": 6.608, "b": 3.819, "c": 6.23, "beta": 89.99}, "sites": [["Mn", "1a", 0, 0, 0], ["V", "1e", 0.5, 0.5, 0], ["Br", "2m", 0.3375, 0, 0.2406], ["Br", "2n", 0.1707, 0.5, 0.7563]], "relaxed_in": "r²SCAN+U+rVV10 (U = 1.7 eV on Mn and 1 eV on V)", "starting_structure": "a guess, made by putting other elements into another crystal's structure, and relaxing or resizing it with learned potentials"}, "ground_state": {"method": "r²SCAN+U+rVV10", "program": "dft", "energy_above_hull_meV_per_atom": 0, "magnetic_order": "antiferromagnetic"}, "notes_on_the_results": {"notes": ["Every transition is moved up by 0.86 eV, which makes the least direct gap 3.98 eV, as in HSE06. The band gap in HSE06 is 3.92 eV, and without phonons nothing is absorbed between the two.", "The transition across r²SCAN+U+rVV10's least direct gap is forbidden or nearly so: its Kane energy 2|p|²/m is under 0.01 eV. The first transition at that point whose mean Kane energy is 1 eV or more lies 2.28 eV higher.", "Some polarisation reaches 1 per μm at 4.04 eV, and at 4.15 eV all of them do, a spread of 0.11 eV. The first polarisation lies at 45° from c and the last at 25° from c, 68° apart.", "Up to 11 eV, the mean ε₂, smoothed by 0.1 eV, has peaks of 0.59 at 4.4 eV, 0.69 at 5.3 eV, 5.4 at 8.1 eV and 5.5 at 10.0 eV.", "The remaining notes are on the crystal's structure and ground state.", "In its magnetic order, a distortion shifts atoms by up to 0.02 Å, which is averaged out in the structure that is given."]}, "run_times": {"this_property": ["HSE06 single point with band energies (24 atoms, 8 k-points, bands at 7 k-points, spin-polarised): 1.8 min on 16 vCPUs (Intel Xeon).", "r²SCAN+U+rVV10 single point with independent-particle optics (24 atoms, 72 k-points, 265 bands, k·p interpolation between the k-points, spin-polarised): 4.6 min on 16 vCPUs (Intel Xeon).", "r²SCAN+U+rVV10 single point with independent-particle optics (24 atoms, 72 k-points, 1 k-point for the optics, 89 empty bands, spin-polarised): 2.0 min on 16 vCPUs (Intel Xeon).", "Together these used 2.2 vCPU-hours."]}}